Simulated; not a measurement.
{"formula": "CsGaH3", "space_group": "P-1", "property": "electric field gradients and quadrupole couplings", "method": {"name": "r²SCAN", "program": "dft", "known_error": "In our tests on 74 crystals, 83 quadrupole couplings of various elements lay typically 10% from the measured ones, and within 25% four times in five, though small ones can be far off."}, "notes": ["The gradients are for atoms at rest. Vzz is the tensor's principal value of largest size. A coupling is the size of eQVzz/h, for the isotope's tabulated quadrupole moment Q (Stone, IAEA, INDC(NDS)-0833, 2021). A site's number counts its element's sites in the structure's order.", "Our tests had no ²H.", "The remaining notes are on the crystal's structure and ground state.", "The gap in r²SCAN is typically 20 to 30% too narrow, by our tests."], "values": {"sites": {"Cs": {"Vzz_1e21_V_per_m2": 6.08, "asymmetry": 0.23, "isotope": "133Cs", "quadrupole_coupling_size_MHz": 0.505, "highest_NQR_line_MHz": 0.108}, "Ga": {"Vzz_1e21_V_per_m2": -4.77, "asymmetry": 0.54, "Vzz_axis": "at 62° to the line to its nearest atom, an H", "isotope": "69Ga", "quadrupole_coupling_size_MHz": 19.7, "highest_NQR_line_MHz": 10.3}, "H1": {"Vzz_1e21_V_per_m2": 0.99, "asymmetry": 0.02, "isotope": "2H", "quadrupole_coupling_size_MHz": 0.068, "highest_NQR_line_MHz": 0.052}, "H2": {"Vzz_1e21_V_per_m2": 0.96, "asymmetry": 0.04, "isotope": "2H", "quadrupole_coupling_size_MHz": 0.067, "highest_NQR_line_MHz": 0.051}, "H3": {"Vzz_1e21_V_per_m2": 0.87, "asymmetry": 0.08, "isotope": "2H", "quadrupole_coupling_size_MHz": 0.06, "highest_NQR_line_MHz": 0.046}}}, "structure": {"cell": {"a": 5.191, "b": 6.033, "c": 7.005, "alpha": 113.98, "beta": 82.21, "gamma": 90.59}, "sites": [["Cs", "2i", 0.2124, 0.1557, 0.298], ["Ga", "2i", 0.4106, 0.407, 0.8343], ["H", "2i", 0.2343, 0.5856, 0.7814], ["H", "2i", 0.2482, 0.1703, 0.8071], ["H", "2i", 0.3649, 0.6942, 0.3705]], "relaxed_in": "r²SCAN", "starting_structure": "a calculated one from the Alexandria database"}, "ground_state": {"method": "r²SCAN", "program": "dft", "energy_above_hull_meV_per_atom": 3, "magnetic_order": "none"}, "notes_on_the_results": {"notes": ["By Löwdin's projections, Ga's p orbital along the axis of Vzz holds 0.83 electrons, and the two across it 0.67 each on average. These counts move charge from anions to cations, so they compare only between sites with like neighbours, and to about 0.03 electron. In our tests an imbalance of under 0.2 electron followed the gradient poorly."]}, "run_times": {"this_property": ["r²SCAN single point with electric field gradients (10 atoms, 200 k-points): 8 s on 16 vCPUs (Intel Xeon).", "r²SCAN single point (10 atoms, 200 k-points): 8 s on 16 vCPUs (Intel Xeon).", "Together these used 4.3 vCPU-minutes."]}}